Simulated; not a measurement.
{"formula": "BaSiF6", "space_group": "R-3m", "property": "point defect", "of": {"defect": "interstitial Ba"}, "method": {"name": "r²SCAN supercell at one k-point, searched from several starting structures in PBEsol, corrected for its size, and set against HSE06's band edges", "program": "VASP 6.6.1, with our DFT code for the band edges and the permittivity, and pydefect 0.10.1 for the correction", "known_error": "This sort of defect wasn't checked systematically, but donors' levels deeper than 0.1 eV were 0.4 eV from measured ones on average, and anion vacancies' 0.6 eV; formation energies were 0.5 eV off for Schottky and Frenkel pairs, nearly all in halides, and a like calculation of neutral oxygen vacancies was 0.8 eV off."}, "notes": ["Charges from +2 to −2 were calculated, in a supercell of 64 atoms whose images lie 9.5 Å apart. There, at one mean-value k-point, away from Γ, VASP relaxed eight defect structures with PBEsol, and then, with r²SCAN, the best at each charge that the defect held. A relaxation stops, often at its first step in the second functional, once it is predicted to gain under 4 meV more in the first or 8 meV in the second, and that gain is counted. One that runs out of steps may have up to 50 meV left. The size correction (after Kumagai and Oba) uses a static permittivity of 7.1 to 7.4 by axis.", "Only its likeliest places were calculated, so a lower one may have been missed. Only the nearest neighbours are listed, so longer bonds may be left out.", "The remaining notes are on the crystal's structure and ground state.", "The gap of a halide in r²SCAN is typically 25 to 35% too narrow, by our tests."], "caution": "Some of these results are doubtful; see the notes after them.", "structure": {"cell": {"a": 7.199, "c": 6.981}, "sites": [["Ba", "3a", 0, 0, 0], ["Si", "3b", 0, 0, 0.5], ["F", "18h", 0.1099, 0.8901, 0.643]], "relaxed_in": "r²SCAN", "starting_structure": "a measured one from the Crystallography Open Database"}, "values": {"stable_charges": null, "transition_levels": null, "formation_energy_with_fermi_level_at_valence_band_top_eV": null, "formation_energy_with_fermi_level_in_mid_gap_eV": null}, "ground_state": {"method": "r²SCAN", "program": "our DFT code", "energy_above_hull_meV_per_atom": 0, "magnetic_order": "none"}, "notes_on_the_results": {"notes": ["The band edges are HSE06's, by our DFT code, 10.2 eV apart. Aligned by the mean electrostatic potential, HSE06's valence-band top lies 1.15 eV below r²SCAN's, and its conduction-band bottom 0.25 eV above r²SCAN's, whose gap is 8.77 eV with the supercell's settings. Unless it is said below, a deep level stays put while those edges move, so its depth changes by that edge's shift.", "The defect's levels aren't settled, since at a charge of +2, 0, −1 and −2 the whole cell rearranged. Started from the same rearrangement, the perfect supercell gains nothing that matters in PBEsol, so the rearrangement is the defect's own, and reaches too far for this cell.", "The study goes on without counting those runs of the defect, so none of the numbers below is settled. That leaves no calculated state at a charge of +2, −1 and −2, though one there may be stable. It may lie far lower, so any formation energy below may be far too high, and any charge beyond those that were calculated is a guess. As the Fermi level rises through the gap, the defect's charge goes from +1 to 0. (+1/0) lies 6.08 eV above the valence-band top and 4.08 eV below the conduction-band bottom.", "At a charge of +1, with one unpaired electron and 64% of the atoms' spin on one Si and one Ba, it has 6 F at 2.30 to 2.71 Å and 1 Si at 2.77 Å, and one F atom has moved 1.1 Å away from it. At a charge of 0, it has 8 F at 2.34 to 2.85 Å and 1 Si at 2.80 Å, and one F atom has moved 1.1 Å away from it.", "Formation energy, not settled: 7.45 eV with the Fermi level in mid-gap (2.37 eV at the valence-band top and 8.45 eV at the conduction-band bottom), under the conditions of growth that favour the defect most, with a chemical potential, counted from the element at 0 K, of −3.46 eV for Ba, in equilibrium with elemental Si and solid BaF₂ from the Materials Project. Under the conditions that favour it least, it costs 8.18 eV more.", "At a charge of 0 the defect can capture a hole from the valence-band top, which frees 6.08 eV. Its luminescence isn't settled, since its levels aren't, so these numbers are only for information. The atoms then move, by 8.3 amu^½ Å in mass-weighted distance, and give 2.31 eV to phonons, so the emission peaks at 3.77 eV. Of that relaxation, 0.62 eV is the correction for the cell's size, mostly for the ions' polarisation beyond it. The motion and its forces are only those within the cell. By the forces that set off that motion, the phonons' mean energy is 51 meV, and so the Huang–Rhys factor is 45. That makes the band 0.81 eV wide at half its height in the cold, and 0.93 eV at 300 K. The two states' parabolas cross 1.5 eV up, which is the classical barrier to capture without light. Any error in HSE06's gap passes into these energies.", "At a charge of +2, 0, −1 and −2 at least one starting structure didn't settle, or rearranged the whole cell, and is left out.", "These further numbers aren't settled. States at a charge of +2, 0, −1 and −2 aren't counted, since the whole cell rearranged. If they are counted, then by r²SCAN's own states, at +2, +1, 0, −1 and −2, (+2/0) lies 3.20 eV below the conduction-band bottom, (0/−2) lies 1.82 eV below the conduction-band bottom and the uncounted state at a charge of −1 misses being stable by 0.59 eV. The formation energy in mid-gap is then 4.05 eV, under the conditions of growth that favour the defect most."]}, "run_times": {"this_property": ["Our DFT code, r²SCAN single point (8 atoms, 100 k-points): 5 s on 4 vCPUs (AMD EPYC).", "Our DFT code, HSE06 single point (8 atoms, 54 k-points): 10 s on 16 vCPUs (AMD EPYC).", "Our DFT code, r²SCAN single point with band energies (8 atoms, 160 k-points, bands at 4 k-points): 6 s on 4 vCPUs (AMD EPYC).", "Our DFT code, r²SCAN DFPT Γ-point phonons, permittivity and Born charges with their ground state (8 atoms, 100 k-points, further k-points of its own for the field's response): 11 s on 16 vCPUs (AMD EPYC).", "pydefect, finite-size charge corrections, 13 runs: 2 s each on 4 vCPUs (AMD EPYC), summing to 26 s.", "Its runs, timed or not, include those on the perfect crystal, and any on an element, but not those behind its hull of competing phases."]}}